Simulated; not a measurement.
{"material": "amorphous Y₂O₃ on monolayer MoTe₂", "family": "amorphous insulators on monolayer channels", "design": {"channel": "MoTe2", "host": "Y", "guest": null, "share": 0.2, "nitrogen": 0}, "what": "one periodic stack of partly crystallised Y₂O₃ and monolayer MoTe₂, with two interfaces", "formula": "Mo12Y54H8O85Te24", "method": "A stack is periodic, with one perfect trigonal prismatic sheet of 12 formula units between the two faces of a film of the insulator. The film was melted and quenched alone by the learned potential PET-MAD, with every mass set to 25 u, and four hydrogens on each face, which extra anions balance (two H₂O in an oxide). Restraints kept it within 21 Å, the anions apart, and each hydrogen on an anion near its face. That potential, with D3's dispersion, laid the sheet on the film and set the stack's height. Then r²SCAN+rVV10 relaxed its atoms for up to about eight steps at Γ, and r²SCAN at one other k-point lined up the sheet and the film's middle by the potentials at their atoms. The insulator's edges are medians over 6 cells of the glass alone, which PET-MAD quenched and r²SCAN relaxed. They are from PBE0 with 1/ε∞ of exact exchange, in one snapshot of PET-MAD's zero-point and 300 K vibrations. The sheet is cut from the 2H crystal, as r²SCAN+rVV10 relaxes that. Its edges are the free sheet's in HSE06, each moved as spin–orbit coupling moves r²SCAN's. The code is our DFT code, but for the crystal, the spin–orbit shifts and the glass's ε∞, which are VASP's.", "check_against_measurements": {"summary": "This method failed its check, against 20 barriers for holes by photoemission on MoS₂ and WS₂ of one or more layers. A change of insulator was 1.31 eV off (root mean square), where 0.5 was allowed and predicting no change gives 1.28. The values were 1.0 eV off, and the worst, one each of TiO₂ and ZnO, 2.5 eV. Three changes of channel on silica were 0.95 eV off, against 0.57. Six conduction edges by internal photoemission were from 0.4 eV too low to 1.4 eV too high. These figures are from before hydrogen was tethered to the anions in the melt. The channel's gap, which the barrier for electrons subtracts, is unchecked, as are the density, the permittivity and the bonds.", "properties": {}}, "caveats": ["The barriers rest on the dipoles of the film's faces, which the potential and the assumed amount of hydrogen set, and the standard errors leave that out. The potential feels no long-range field, and nothing keeps a film unpolarised. So a stack's barriers are for the film's middle, between faces whose own can differ by 2 eV. An insulator that is grown on a sheet may meet it quite differently, and its screening of the sheet's gap isn't included.", "A stack has a gap if r²SCAN gives it over 0.3 eV at its one k-point. The others are averaged in, and the mean is unsound if they are the majority.", "By our own rule, a cell is partly crystallised if its cations' strongest Bragg peak is over half a perfect crystal's. Glassy ones have 0.15 to 0.4 of it, and some lie between.", "The hybrid's gaps of these glasses can miss those of real films by about 2 eV either way. Silica's is 9.9 eV against a measured 8.9 (Afanas'ev and Stesmans, 2000).", "The quick quench leaves defects in some films, such as molecules of water, or silicon with under four anions."], "this_stack": {"electron_barrier_ev": 2.597, "hole_barrier_ev": 1.495, "r2scan_gap_at_one_k_point_ev": 1.245}, "mean_of_all_stacks": {"electron_barrier_ev": 2.704, "hole_barrier_ev": 1.387, "percent_with_a_gap": 100.0}, "partly_crystallised": true, "strongest_bragg_peak_of_the_cations": 0.624, "closest_pair_across_without_hydrogen": {"atoms": "Te–O", "angstrom": 2.57}, "hydrogens_on_no_anion": 0, "oxygens_with_two_or_more_hydrogens": 0, "quench_ps": 15.0, "structure_from_learned_potential": {"lattice_angstrom": [[12.271, 0.0, 0.0], [-6.135, 10.627, 0.0], [0.0, 0.0, 24.808]], "sites_fractional": [["Mo", 0.1643, 0.6594, 0.0724], ["Te", 0.8354, 0.3285, 0.998], ["Te", 0.8348, 0.3306, 0.1443], ["Mo", 0.332, 0.9989, 0.0728], ["Te", 0.0013, 0.663, 0.9992], ["Te", 0.9959, 0.6597, 0.1418], ["Mo", 0.1694, 0.1642, 0.0717], ["Te", 0.8364, 0.8321, 0.9973], ["Te", 0.8348, 0.8303, 0.1442], ["Mo", 0.3346, 0.4963, 0.072], ["Te", 0.0021, 0.1642, 0.9999], ["Te", 0.0017, 0.1638, 0.1438], ["Mo", 0.5064, 0.8338, 0.0731], ["Te", 0.169, 0.4973, 0.9987], ["Te", 0.1691, 0.4962, 0.1449], ["Mo", 0.5009, 0.3328, 0.0715], ["Te", 0.1678, 0.9964, 0.9989], ["Te", 0.1661, 0.9967, 0.1448], ["Mo", 0.673, 0.6643, 0.0698], ["Te", 0.3346, 0.332, 0.9987], ["Te", 0.3353, 0.3305, 0.1446], ["Mo", 0.8338, 0.9963, 0.0717], ["Te", 0.5023, 0.6656, 0.0008], ["Te", 0.5067, 0.6638, 0.1415], ["Mo", 0.6702, 0.1635, 0.072], ["Te", 0.3323, 0.8281, 0.004], ["Te", 0.3353, 0.8315, 0.1429], ["Mo", 0.8317, 0.4934, 0.0699], ["Te", 0.5007, 0.1634, 0.0016], ["Te", 0.5022, 0.1654, 0.144], ["Mo", 0.0008, 0.8311, 0.0711], ["Te", 0.6671, 0.4955, 0.997], ["Te", 0.6687, 0.4977, 0.1432], ["Mo", 0.0021, 0.3317, 0.0716], ["Te", 0.6686, 0.9977, 0.999], ["Te", 0.67, 0.9989, 0.1462], ["O", 0.8691, 0.5876, 0.2741], ["O", 0.1545, 0.1255, 0.3055], ["Y", 0.6763, 0.9519, 0.7208], ["O", 0.7255, 0.9974, 0.5701], ["Y", 0.9597, 0.8133, 0.5647], ["O", 0.6541, 0.1809, 0.8668], ["Y", 0.389, 0.3755, 0.8301], ["Y", 0.2441, 0.7071, 0.4028], ["O", 0.6648, 0.8292, 0.453], ["O", 0.4196, 0.7311, 0.2377], ["O", 0.6125, 0.1667, 0.3842], ["O", 0.3279, 0.4391, 0.2812], ["Y", 0.4846, 0.2153, 0.7347], ["O", 0.0346, 0.0566, 0.722], ["Y", 0.744, 0.4403, 0.5767], ["O", 0.6166, 0.2622, 0.5209], ["O", 0.4766, 0.5209, 0.4526], ["Y", 0.1268, 0.331, 0.2965], ["Y", 0.1938, 0.9535, 0.2997], ["Y", 0.8606, 0.356, 0.6929], ["O", 0.3078, 0.0864, 0.5896], ["O", 0.1975, 0.2337, 0.6369], ["O", 0.2465, 0.7159, 0.6861], ["O", 0.8366, 0.1487, 0.7026], ["Y", 0.9395, 0.4869, 0.3305], ["O", 0.9744, 0.884, 0.816], ["O", 0.6594, 0.4028, 0.4192], ["Y", 0.6867, 0.5134, 0.7105], ["Y", 0.9694, 0.2016, 0.7741], ["Y", 0.0489, 0.3418, 0.4421], ["Y", 0.5965, 0.8407, 0.3717], ["O", 0.7061, 0.793, 0.3069], ["O", 0.5169, 0.8967, 0.7837], ["O", 0.904, 0.3232, 0.3846], ["Y", 0.2415, 0.6924, 0.2627], ["O", 0.9882, 0.8097, 0.6538], ["Y", 0.7661, 0.1673, 0.3262], ["O", 0.3026, 0.3965, 0.5502], ["O", 0.932, 0.1682, 0.2867], ["O", 0.9014, 0.3261, 0.7914], ["Y", 0.18, 0.023, 0.6577], ["Y", 0.666, 0.8071, 0.6015], ["O", 0.4518, 0.0468, 0.6857], ["O", 0.9836, 0.845, 0.3174], ["O", 0.778, 0.7764, 0.5414], ["O", 0.4009, 0.287, 0.3901], ["O", 0.493, 0.7464, 0.5481], ["Y", 0.7419, 0.2895, 0.4468], ["O", 0.6961, 0.3458, 0.7434], ["Y", 0.0356, 0.6571, 0.6533], ["O", 0.438, 0.9252, 0.8827], ["Y", 0.8619, 0.0037, 0.4542], ["Y", 0.7686, 0.8206, 0.8314], ["O", 0.1983, 0.5394, 0.4553], ["Y", 0.9597, 0.1025, 0.6471], ["Y", 0.6792, 0.6534, 0.4749], ["O", 0.0134, 0.4725, 0.629], ["O", 0.6783, 0.7776, 0.7556], ["O", 0.8005, 0.9125, 0.6664], ["O", 0.1798, 0.3282, 0.3803], ["O", 0.2268, 0.7159, 0.8061], ["Y", 0.3591, 0.5688, 0.5065], ["Y", 0.9156, 0.9876, 0.3191], ["Y", 0.8266, 0.2058, 0.5567], ["O", 0.8196, 0.5143, 0.6562], ["O", 0.5962, 0.483, 0.5411], ["O", 0.9251, 0.3861, 0.5014], ["O", 0.0424, 0.6472, 0.3819], ["O", 0.4518, 0.8711, 0.4244], ["O", 0.0, 0.5697, 0.7368], ["O", 0.4018, 0.1162, 0.3041], ["O", 0.0703, 0.9145, 0.4954], ["O", 0.4178, 0.5425, 0.8765], ["Y", 0.5687, 0.3124, 0.3374], ["O", 0.2836, 0.162, 0.8741], ["Y", 0.5118, 0.142, 0.6045], ["Y", 0.2604, 0.9496, 0.5191], ["O", 0.5317, 0.3142, 0.8327], ["Y", 0.3936, 0.4564, 0.37], ["O", 0.5256, 0.8075, 0.6653], ["Y", 0.4942, 0.3345, 0.4736], ["O", 0.2903, 0.1596, 0.7227], ["O", 0.0085, 0.2391, 0.5813], ["O", 0.3011, 0.164, 0.4869], ["O", 0.8202, 0.7056, 0.414], ["O", 0.3509, 0.5805, 0.7769], ["Y", 0.0134, 0.7073, 0.7961], ["Y", 0.0316, 0.818, 0.4147], ["O", 0.5752, 0.9765, 0.311], ["O", 0.1703, 0.7892, 0.5837], ["O", 0.1092, 0.5033, 0.2947], ["O", 0.2362, 0.595, 0.5673], ["O", 0.0915, 0.3547, 0.7097], ["O", 0.8267, 0.6607, 0.7622], ["O", 0.1318, 0.7897, 0.2403], ["Y", 0.6431, 0.0008, 0.8542], ["O", 0.6101, 0.8133, 0.8743], ["O", 0.915, 0.6128, 0.5507], ["O", 0.8928, 0.5582, 0.8604], ["Y", 0.7602, 0.3608, 0.8263], ["O", 0.4685, 0.4282, 0.7464], ["O", 0.2891, 0.8247, 0.3265], ["Y", 0.1717, 0.5595, 0.7447], ["Y", 0.4315, 0.0071, 0.3651], ["Y", 0.5762, 0.9318, 0.5011], ["O", 0.0568, 0.1787, 0.4744], ["O", 0.3712, 0.0562, 0.7966], ["Y", 0.1944, 0.144, 0.4105], ["O", 0.7576, 0.1164, 0.4756], ["O", 0.4429, 0.9592, 0.5548], ["Y", 0.4613, 0.4352, 0.6102], ["Y", 0.1702, 0.1788, 0.547], ["O", 0.5357, 0.3231, 0.6469], ["Y", 0.1576, 0.4178, 0.6161], ["Y", 0.0787, 0.5997, 0.5236], ["O", 0.7338, 0.2617, 0.6175], ["O", 0.1853, 0.2571, 0.7995], ["Y", 0.3571, 0.779, 0.6078], ["Y", 0.781, 0.6707, 0.3286], ["Y", 0.1665, 0.051, 0.7919], ["O", 0.038, 0.0117, 0.5955], ["Y", 0.4552, 0.1322, 0.8716], ["O", 0.1823, 0.7691, 0.4706], ["Y", 0.897, 0.8447, 0.7196], ["O", 0.7488, 0.3322, 0.3012], ["O", 0.6115, 0.6073, 0.652], ["O", 0.993, 0.993, 0.3985], ["O", 0.145, 0.8815, 0.7422], ["Y", 0.3352, 0.8884, 0.7474], ["Y", 0.4933, 0.6363, 0.713], ["O", 0.8024, 0.0142, 0.8068], ["Y", 0.2567, 0.3195, 0.7147], ["O", 0.7896, 0.0176, 0.3741], ["O", 0.4359, 0.6554, 0.3511], ["O", 0.3424, 0.4963, 0.661], ["O", 0.5806, 0.5087, 0.3195], ["Y", 0.4972, 0.626, 0.2716], ["Y", 0.407, 0.7193, 0.8402], ["O", 0.2253, 0.9763, 0.3889], ["H", 0.8091, 0.5112, 0.2559], ["H", 0.0422, 0.741, 0.2485], ["H", 0.2398, 0.1841, 0.294], ["H", 0.5352, 0.9277, 0.2789], ["H", 0.4123, 0.8993, 0.9195], ["H", 0.9184, 0.5694, 0.8977], ["H", 0.2287, 0.1581, 0.9027], ["H", 0.4705, 0.5721, 0.9081]]}, "structure_after_r2scan": {"lattice_angstrom": [[12.271, 0.0, 0.0], [-6.135, 10.627, 0.0], [0.0, 0.0, 24.808]], "sites_fractional": [["Mo", 0.2098, 0.648, 0.0761], ["Te", 0.8609, 0.3139, 0.9973], ["Te", 0.8599, 0.3164, 0.1503], ["Mo", 0.3428, 0.9678, 0.0728], ["Te", 0.0276, 0.6482, 0.0088], ["Te", 0.0223, 0.6464, 0.1378], ["Mo", 0.2113, 0.1501, 0.073], ["Te", 0.8619, 0.8174, 0.9962], ["Te", 0.8616, 0.8154, 0.1491], ["Mo", 0.3452, 0.4671, 0.0749], ["Te", 0.0269, 0.1495, 0.008], ["Te", 0.0279, 0.1483, 0.1395], ["Mo", 0.5297, 0.8344, 0.075], ["Te", 0.1931, 0.4824, 0.9995], ["Te", 0.1936, 0.481, 0.1512], ["Mo", 0.5274, 0.334, 0.073], ["Te", 0.1942, 0.9835, 0.9968], ["Te", 0.1942, 0.9828, 0.1493], ["Mo", 0.7155, 0.6489, 0.072], ["Te", 0.3607, 0.3198, 0.9982], ["Te", 0.3611, 0.3153, 0.15], ["Mo", 0.8432, 0.9653, 0.0734], ["Te", 0.5298, 0.6509, 0.0097], ["Te", 0.5341, 0.6507, 0.1379], ["Mo", 0.7105, 0.1497, 0.074], ["Te", 0.3585, 0.8108, 0.0014], ["Te", 0.3632, 0.8198, 0.1509], ["Mo", 0.8409, 0.4625, 0.0724], ["Te", 0.5262, 0.1501, 0.0085], ["Te", 0.5266, 0.1503, 0.1395], ["Mo", 0.0274, 0.8338, 0.0727], ["Te", 0.6939, 0.4811, 0.9958], ["Te", 0.6935, 0.4815, 0.1489], ["Mo", 0.0259, 0.3314, 0.0743], ["Te", 0.6933, 0.9841, 0.9982], ["Te", 0.6955, 0.9839, 0.1506], ["O", 0.8563, 0.5773, 0.2731], ["O", 0.1488, 0.1163, 0.3061], ["Y", 0.6706, 0.9599, 0.719], ["O", 0.7189, 0.0051, 0.5718], ["Y", 0.9549, 0.82, 0.5649], ["O", 0.6469, 0.1968, 0.8657], ["Y", 0.3826, 0.393, 0.8279], ["Y", 0.2308, 0.7154, 0.408], ["O", 0.654, 0.8305, 0.4525], ["O", 0.4069, 0.6954, 0.2227], ["O", 0.6064, 0.1683, 0.3843], ["O", 0.3246, 0.4373, 0.2796], ["Y", 0.4775, 0.2269, 0.7339], ["O", 0.0282, 0.0674, 0.7218], ["Y", 0.7317, 0.4463, 0.5773], ["O", 0.6085, 0.2696, 0.5199], ["O", 0.4712, 0.5305, 0.4486], ["Y", 0.1228, 0.3146, 0.2945], ["Y", 0.1809, 0.925, 0.3017], ["Y", 0.8559, 0.3652, 0.691], ["O", 0.3014, 0.0929, 0.5884], ["O", 0.193, 0.244, 0.6349], ["O", 0.243, 0.7257, 0.6864], ["O", 0.8305, 0.1568, 0.7005], ["Y", 0.9378, 0.4848, 0.3281], ["O", 0.968, 0.895, 0.8155], ["O", 0.6515, 0.4035, 0.4164], ["Y", 0.6825, 0.5231, 0.7089], ["Y", 0.9628, 0.2103, 0.772], ["Y", 0.0446, 0.3444, 0.4406], ["Y", 0.5875, 0.8369, 0.3708], ["O", 0.6976, 0.7843, 0.3081], ["O", 0.5116, 0.9078, 0.7821], ["O", 0.8961, 0.3238, 0.3849], ["Y", 0.2617, 0.6699, 0.2767], ["O", 0.9798, 0.8163, 0.6542], ["Y", 0.7627, 0.1663, 0.3283], ["O", 0.2946, 0.4027, 0.5477], ["O", 0.9248, 0.1597, 0.2877], ["O", 0.8894, 0.3296, 0.7899], ["Y", 0.1759, 0.0307, 0.6568], ["Y", 0.6612, 0.8133, 0.6012], ["O", 0.4424, 0.0568, 0.685], ["O", 0.9745, 0.8366, 0.318], ["O", 0.7779, 0.7947, 0.5389], ["O", 0.3937, 0.2888, 0.3883], ["O", 0.489, 0.7511, 0.5483], ["Y", 0.7355, 0.2938, 0.4464], ["O", 0.6892, 0.3544, 0.7416], ["Y", 0.0332, 0.6691, 0.6553], ["O", 0.4334, 0.9442, 0.8817], ["Y", 0.8551, 0.003, 0.455], ["Y", 0.7635, 0.8366, 0.8311], ["O", 0.1937, 0.5426, 0.4525], ["Y", 0.9518, 0.1076, 0.6454], ["Y", 0.6723, 0.6601, 0.4762], ["O", 0.0091, 0.4876, 0.6225], ["O", 0.672, 0.785, 0.7557], ["O", 0.7943, 0.9179, 0.6667], ["O", 0.1739, 0.3241, 0.3791], ["O", 0.2257, 0.7271, 0.8054], ["Y", 0.3532, 0.5763, 0.5047], ["Y", 0.9082, 0.9804, 0.3205], ["Y", 0.8199, 0.2119, 0.556], ["O", 0.8166, 0.5236, 0.6558], ["O", 0.5863, 0.4914, 0.5396], ["O", 0.9203, 0.3892, 0.4999], ["O", 0.0361, 0.6511, 0.3779], ["O", 0.4421, 0.8688, 0.4267], ["O", 0.9977, 0.5774, 0.7372], ["O", 0.3861, 0.1065, 0.3051], ["O", 0.0662, 0.9269, 0.4963], ["O", 0.3998, 0.5509, 0.8798], ["Y", 0.5605, 0.309, 0.3366], ["O", 0.274, 0.1742, 0.8731], ["Y", 0.5053, 0.1487, 0.6032], ["Y", 0.253, 0.9536, 0.5193], ["O", 0.523, 0.3296, 0.8323], ["Y", 0.384, 0.4562, 0.368], ["O", 0.52, 0.8147, 0.6648], ["Y", 0.4881, 0.3408, 0.4717], ["O", 0.2824, 0.1681, 0.7215], ["O", 0.0015, 0.245, 0.58], ["O", 0.2977, 0.1689, 0.4853], ["O", 0.811, 0.7057, 0.4154], ["O", 0.3495, 0.5876, 0.7777], ["Y", 0.0101, 0.717, 0.7961], ["Y", 0.0201, 0.8163, 0.4185], ["O", 0.5716, 0.9774, 0.3121], ["O", 0.1613, 0.7975, 0.5857], ["O", 0.1004, 0.484, 0.2954], ["O", 0.2324, 0.6029, 0.5653], ["O", 0.0839, 0.3667, 0.7074], ["O", 0.8242, 0.6675, 0.7613], ["O", 0.1374, 0.7541, 0.246], ["Y", 0.6358, 0.0171, 0.8505], ["O", 0.6053, 0.8308, 0.8738], ["O", 0.8983, 0.6175, 0.5468], ["O", 0.8979, 0.5668, 0.8605], ["Y", 0.7561, 0.3741, 0.8241], ["O", 0.4613, 0.4355, 0.7435], ["O", 0.2933, 0.8236, 0.329], ["Y", 0.1707, 0.5699, 0.7447], ["Y", 0.4256, 0.0076, 0.3669], ["Y", 0.5708, 0.9364, 0.5011], ["O", 0.0491, 0.1795, 0.4728], ["O", 0.3676, 0.0698, 0.7963], ["Y", 0.1877, 0.1408, 0.4094], ["O", 0.7504, 0.1188, 0.4753], ["O", 0.4355, 0.9635, 0.5543], ["Y", 0.4518, 0.4417, 0.6088], ["Y", 0.1642, 0.1824, 0.5453], ["O", 0.5324, 0.3337, 0.6438], ["Y", 0.1512, 0.4245, 0.614], ["Y", 0.0602, 0.5941, 0.5281], ["O", 0.7279, 0.2705, 0.6165], ["O", 0.1787, 0.2696, 0.7979], ["Y", 0.3513, 0.7841, 0.6073], ["Y", 0.7772, 0.6643, 0.3304], ["Y", 0.1606, 0.0623, 0.7913], ["O", 0.0335, 0.0185, 0.5959], ["Y", 0.4485, 0.1486, 0.8715], ["O", 0.1573, 0.7651, 0.4744], ["Y", 0.8927, 0.8539, 0.7201], ["O", 0.7425, 0.3295, 0.3004], ["O", 0.6053, 0.6147, 0.6504], ["O", 0.9852, 0.9882, 0.3996], ["O", 0.1395, 0.8904, 0.7419], ["Y", 0.3305, 0.9004, 0.7469], ["Y", 0.4884, 0.644, 0.712], ["O", 0.7957, 0.0251, 0.805], ["Y", 0.2486, 0.3278, 0.7129], ["O", 0.7806, 0.012, 0.3744], ["O", 0.4191, 0.6597, 0.3387], ["O", 0.3354, 0.5058, 0.66], ["O", 0.5741, 0.5063, 0.318], ["Y", 0.5041, 0.6181, 0.2678], ["Y", 0.404, 0.7316, 0.8392], ["O", 0.2172, 0.9645, 0.3911], ["H", 0.7932, 0.4934, 0.2611], ["H", 0.0456, 0.7027, 0.2465], ["H", 0.2386, 0.1577, 0.2974], ["H", 0.5327, 0.9406, 0.2781], ["H", 0.4071, 0.9135, 0.9179], ["H", 0.9325, 0.573, 0.896], ["H", 0.2145, 0.1722, 0.8989], ["H", 0.4412, 0.5718, 0.9144]]}, "definitions": "The barrier for holes is the channel's valence edge less the insulator's, and that for electrons is the insulator's conduction edge less the channel's. By our own rule, the glass's valence edge passes over one filled level for every 20 anions, which in oxides usually puts it 0.2 to 0.7 eV under the highest, and with nitrogen can put it further. Its conduction edge passes over up to as many empty levels that are spread over fewer than ten atoms.", "run_times": ["r²SCAN and HSE06 on the channel in our DFT code, 2 runs (3 to 12 atoms): 17 to 235 s each on 16 vCPUs (AMD EPYC, Intel Xeon).", "melt, quench and vibrations of the glass with PET-MAD, 6 runs (100 atoms): 794 to 1,457 s each on 4 vCPUs (AMD EPYC, Intel Xeon).", "r²SCAN relaxation of the glass in our DFT code, 6 runs (100 atoms): 71 to 793 s each on 16 vCPUs (AMD EPYC, Intel Xeon).", "levels of the glass in our DFT code, once with HSE06 and twice with dielectric-dependent PBE0, 6 runs (100 atoms): 268 to 374 s each on 16 vCPUs (AMD EPYC, Intel Xeon).", "melt and quench of the film with PET-MAD, 16 runs (147 atoms): 976 to 3,776 s each on 4 vCPUs (AMD EPYC, Intel Xeon).", "relaxation of the sheet on the film with PET-MAD and D3, 16 runs (183 atoms): 474 to 769 s each on 4 vCPUs (AMD EPYC).", "r²SCAN+rVV10 relaxation of the stack in our DFT code, 15 runs (183 atoms): 103 to 216 s each on 16 vCPUs (AMD EPYC, Intel Xeon).", "r²SCAN+rVV10 relaxation of the stack in our DFT code, with no result as it stopped with an error, 2 runs: 3,392 to 3,500 s each on 16 vCPUs (AMD EPYC)."]}